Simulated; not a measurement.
{"formula": "C9H11FN6O2", "space_group": "P-1", "property": "orbital make-up of the electronic states", "method": {"name": "r²SCAN+rVV10, with Löwdin's projections of the states", "program": "our DFT code", "known_error": "In our tests on 61 crystals, our DFT code and VASP agreed within 0.05 eV on a centre and 1 point on a share nine times in ten, but another choice of orbitals often changes a share by 10 to 60% of itself, and typically moves a centre by 0.1 eV, or by 0.3 for an early metal's d and 0.7 for a metal's p."}, "notes": ["Our DFT code projects the states on free atoms' orbitals, made orthogonal by Löwdin's method, and our own script averages over energy, so counts and shares are approximate.", "A shell's centre is the mean energy of the middle 80% of its filled states, over all its element's atoms, and its marks are the means around their 10% and 90% points. Its count includes its share of the bonds, so a formally empty shell has one too.", "Energies are from the valence-band top, and states are counted down to −12 eV. A shell may have gaps between its marks, so its centre is a mean and needn't be a level. Weight in a distant band can pull a mark far out, and the centre too.", "The shares of the highest filled and the lowest empty state are means over any states that are degenerate with them. Those within 0.3 eV can differ, since a flatter band nearby can outweigh that state.", "The rest of the states lies in shells that aren't named, such as most elements' outer s, or in no orbital, as between the atoms.", "The remaining notes are on the crystal's structure and ground state.", "In a crystal of molecules, the gap in r²SCAN+rVV10 was typically 35 to 45% narrower than by G₀W₀ in our tests."], "caution": "Some of these results are doubtful; see the notes after them.", "structure": {"cell": {"a": 4.336, "b": 10.149, "c": 12.439, "alpha": 76.25, "beta": 88.43, "gamma": 81.62}, "sites": [["C", "2i", 0.0156, 0.2048, 0.1585], ["C", "2i", 0.066, 0.8078, 0.9483], ["C", "2i", 0.0882, 0.6466, 0.3474], ["C", "2i", 0.1934, 0.2999, 0.1673], ["C", "2i", 0.2292, 0.3643, 0.9702], ["C", "2i", 0.3328, 0.842, 0.2586], ["C", "2i", 0.3608, 0.745, 0.4547], ["C", "2i", 0.4331, 0.8442, 0.3654], ["C", "2i", 0.4754, 0.7374, 0.5682], ["H", "2i", 0.0779, 0.7352, 0.178], ["H", "2i", 0.1421, 0.5136, 0.5933], ["H", "2i", 0.1803, 0.4441, 0.7393], ["H", "2i", 0.2576, 0.3178, 0.2454], ["H", "2i", 0.3024, 0.9042, 0.037], ["H", "2i", 0.2812, 0.7361, 0.6261], ["H", "2i", 0.3393, 0.9582, 0.8918], ["H", "2i", 0.3651, 0.3582, 0.4044], ["H", "2i", 0.4023, 0.1767, 0.4296], ["H", "2i", 0.4356, 0.4523, 0.0828], ["H", "2i", 0.4254, 0.0791, 0.6268], ["O", "2i", 0.3387, 0.4386, 0.8866], ["O", "2i", 0.3927, 0.9216, 0.17], ["N", "2i", 0.0436, 0.2721, 0.9612], ["N", "2i", 0.0801, 0.4495, 0.6648], ["N", "2i", 0.1545, 0.7405, 0.2555], ["N", "2i", 0.1898, 0.6459, 0.4475], ["N", "2i", 0.2524, 0.8958, 0.9588], ["N", "2i", 0.2986, 0.3791, 0.0739], ["F", "2i", 0.0956, 0.8772, 0.7519]], "relaxed_in": "r²SCAN+rVV10", "starting_structure": "a measured one from the Crystallography Open Database"}, "values": {"filled_shells": {"C 2p": {"electrons_per_atom": 2.3, "centre_eV": -5.74, "lower_mark_eV": -9.6, "upper_mark_eV": -1.6}, "H 1s": {"electrons_per_atom": 0.6, "centre_eV": -6.71, "lower_mark_eV": -10.2, "upper_mark_eV": -3.9}, "O 2p": {"electrons_per_atom": 4.7, "centre_eV": -3.22, "lower_mark_eV": -7.1, "upper_mark_eV": -0.9}, "N 2p": {"electrons_per_atom": 3.8, "centre_eV": -5.12, "lower_mark_eV": -10.3, "upper_mark_eV": -0.9}, "F 2p": {"electrons_per_atom": 5.2, "centre_eV": -6.44, "lower_mark_eV": -9.6, "upper_mark_eV": -3.8}}, "shares_within_0.3_eV_of_the_valence_band_top_percent": {"C 2p": 42, "N 2p": 41, "O 2p": 13, "F 2p": 2, "the rest": 1}, "shares_within_0.3_eV_of_the_conduction_band_bottom_percent": {"C 2p": 61, "N 2p": 31, "H 1s": 1, "O 2p": 1, "F 2p": 1, "the rest": 6}, "shares_of_the_highest_filled_state_percent": {"N 2p": 44, "C 2p": 42, "O 2p": 11, "F 2p": 1, "the rest": 1}, "shares_of_the_lowest_empty_state_percent": {"C 2p": 61, "N 2p": 29, "H 1s": 1, "the rest": 8}}, "ground_state": {"method": "r²SCAN+rVV10", "program": "our DFT code", "energy_above_hull_meV_per_atom": 151, "magnetic_order": "none"}, "notes_on_the_results": {"notes": ["What a shell has below the lowest energy that is counted, as in the 2s bands of N, O and F, is left out, so its count can be short. That limit may run through a band here, so the marks and centres of H 1s and N 2p may depend on it.", "The remaining notes are on the crystal's structure and ground state.", "Its volume ends 6% smaller than in the measured structure from which it began. The calculation leaves out thermal and zero-point expansion."]}, "run_times": {"this_property": ["Our DFT code, r²SCAN+rVV10 single point with density of states (58 atoms, 54 k-points, 390-point k-mesh for the density of states): 2.2 min on 16 vCPUs (AMD EPYC)."]}}